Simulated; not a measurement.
{"formula": "Y4Ga2O9", "space_group": "P2_1/c", "property": "elastic stiffness", "method": {"name": "r²SCAN, from the stresses under strains of about 1% with the atoms relaxed, at 0 K", "program": "dft", "known_error": "In our tests of r²SCAN on semiconductors and insulators without moments, the bulk modulus was typically 6% from the measured one (167 crystals), and the shear modulus 4%, mostly too high (57)."}, "notes": ["The constants are the independent ones, in Voigt's notation, with x along a and y in the plane of a and b.", "The first three moduli are a polycrystal's, as Hill's means of Reuss's and Voigt's bounds, and they give the sound speeds and the Debye temperature. The hydrostatic bulk modulus is a single crystal's, in the limit of zero pressure. The minimum conductivity is Cahill's estimate of what vibrations alone would carry in the same solid fully disordered, at high temperature, and isn't the crystal's.", "An elastically stable crystal can still have unstable vibrations.", "The remaining notes are on the crystal's structure and ground state.", "The gap in r²SCAN is typically 20 to 30% too narrow, by our tests."], "values": {"bulk_modulus_GPa": 123, "shear_modulus_GPa": 65.7, "young_modulus_GPa": 167, "poisson_ratio": 0.27, "elastically_stable": true, "elastic_constants_GPa": {"C11": 213, "C12": 69.1, "C13": 81.1, "C22": 216, "C23": 86.9, "C33": 210, "C44": 64.2, "C55": 64.6, "C66": 67.3, "C15": 10.8, "C25": -0.8, "C35": 7.4, "C46": 3.3}, "density_g_per_cm3": 5.09, "hydrostatic_bulk_modulus_GPa": 123, "bulk_modulus_bounds_GPa": [123, 124], "shear_modulus_bounds_GPa": [65.4, 66.0], "universal_anisotropy_index": 0.05, "bulk_over_shear_modulus": 1.88, "young_moduli_along_x_y_z_GPa": [173, 173, 160], "linear_compressibilities_along_x_y_z_per_TPa": [2.9, 2.66, 2.57], "longitudinal_sound_speed_km_per_s": 6.44, "transverse_sound_speed_km_per_s": 3.59, "mean_sound_speed_km_per_s": 4.0, "debye_temperature_K": 495, "minimum_lattice_thermal_conductivity_W_per_m_K": 1.3}, "structure": {"cell": {"a": 7.359, "b": 10.535, "c": 11.307, "beta": 107.87}, "sites": [["Y", "4e", 0.0841, 0.115, 0.4095], ["Y", "4e", 0.236, 0.6183, 0.7201], ["Y", "4e", 0.2741, 0.1001, 0.7995], ["Y", "4e", 0.4079, 0.6309, 0.058], ["Ga", "4e", 0.0851, 0.6729, 0.3914], ["Ga", "4e", 0.4463, 0.1678, 0.1209], ["O", "4e", 0.0251, 0.5149, 0.3266], ["O", "4e", 0.0351, 0.2345, 0.7478], ["O", "4e", 0.1179, 0.7393, 0.5455], ["O", "4e", 0.1882, 0.0058, 0.6052], ["O", "4e", 0.3136, 0.2356, 0.9719], ["O", "4e", 0.3213, 0.7315, 0.387], ["O", "4e", 0.3342, 0.0009, 0.3915], ["O", "4e", 0.4333, -0.0018, 0.141], ["O", "4e", 0.4783, 0.2467, 0.7688]], "relaxed_in": "r²SCAN", "starting_structure": "a calculated one from the Materials Project"}, "ground_state": {"method": "r²SCAN", "program": "dft", "energy_above_hull_meV_per_atom": 29, "magnetic_order": "none"}, "run_times": {"this_property": ["r²SCAN relaxation in a fixed cell for the elastic constants, 9 runs (60 atoms, 24 k-points): from 31 s to 2.0 min (both of those: 5 steps) on 16 vCPUs, summing to 9.8 min."]}}